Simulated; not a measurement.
{"formula": "TlMnZrS3", "space_group": "Cmcm", "property": "relaxed structure and formation energy", "method": {"name": "r²SCAN", "program": "our DFT code", "known_error": "On magnetic metals in our tests, it missed measured formation enthalpies by 0.08 eV per atom and volumes by 2% on average. Its competing phases and elements may have used any of our builds. Put on one zero, their energies agreed within 0.13 meV per atom in nine of ten, but about one magnetic run in fifty ended in another state."}, "notes": ["A learned potential took the relaxation's first steps, and DFT finished it. No distortion of lower symmetry was looked for, except any that an order of spins or orbitals brings, so the crystal may be unstable against one.", "The values with spin–orbit coupling rest on a further run, with no atom moved and the spins started along c. All the others leave it out. In our tests on six compounds, our DFT code and VASP differed by 0.01 eV per atom on average in the coupling's effect on the formation energy.", "The hull is built from a list of measured and predicted phases of these elements, in the same method. Most of those were relaxed by a learned potential and then loosely by DFT, which in a few left the potential's cell as it was.", "In our tests the cohesive energies of 22 transition metals missed by 0.4 eV per atom on average, and a compound carries its elements' errors in proportion.", "Without spin–orbit coupling, which lowers free atoms of Tl, Pb, Bi and Po, the cohesive energy is too high.", "The states at the Fermi level are averaged over about 0.1 eV.", "A label such as S1 counts that element's sites, in the structure's order.", "Our list of phases has no other structure of this formula, so none was compared.", "Without a U, r²SCAN can turn an insulating sulfide or selenide with moments into a metal, as r²SCAN did GaV₄S₈ in our tests, though most such metals had no gap in HSE06 either.", "r²SCAN can give a metal moments that are too large, or that the real one lacks, and can choose the wrong order."], "caution": "Some of these results are doubtful; see the notes after them.", "structure": {"cell": {"a": 3.79, "b": 14.214, "c": 10.001}, "sites": [["Tl", "4c", 0, 0.2617, 0.25], ["Mn", "4c", 0, 0.5474, 0.25], ["Zr", "4a", 0, 0, 0], ["S", "4c", 0, 0.9447, 0.25], ["S", "8f", 0, 0.3761, 0.5437]], "relaxed_in": "r²SCAN", "before_relaxation": {"source": "a calculated one from the Alexandria database", "space_group": "Cmcm", "cell": {"a": 3.776, "b": 14.422, "c": 9.937}, "sites": [["Tl", "4c", 0, 0.2561, 0.25], ["Mn", "4c", 0, 0.5421, 0.25], ["Zr", "4a", 0, 0, 0], ["S", "4c", 0, 0.9415, 0.25], ["S", "8f", 0, 0.3774, 0.5471]]}}, "values": {"formation_energy_eV_per_atom": -1.251, "energy_above_hull_meV_per_atom": 47, "cohesive_energy_eV_per_atom": 4.56, "band_gap_eV": 0.0, "states_at_fermi_level_per_eV_per_atom": 0.25, "unenhanced_sommerfeld_coefficient_mJ_per_K2_per_mol_of_atoms": 0.58, "density_g_per_cm3": 5.51, "volume_Å3_per_atom": 22.45, "magnetic_order": "antiferromagnetic", "kind_of_order_is_decided_in_this_method": false, "net_moment_μB_per_formula_unit": 0.0, "formation_energy_with_spin_orbit_eV_per_atom": -1.224, "band_gap_with_spin_orbit_eV": 0.0, "states_at_fermi_level_with_spin_orbit_per_eV_per_atom": 0.26, "dimensions_of_bonding": 3, "is_polar": false, "nearest_neighbours_Å": {"Mn–S": 2.33, "Zr–S": 2.62, "Tl–S": 3.22}, "neighbours": {"Tl": "8 S (2 at 3.22, 2 at 3.36 and 4 at 3.42 Å), 2 Mn at 3.59 Å and 2 Tl at 3.79 Å", "Mn": "4 S (2 at 2.33 and 2 at 2.39 Å), 4 Zr at 3.21 Å and 2 Tl at 3.59 Å [MnS₄ tetrahedron, angles 105 to 124°]", "Zr": "6 S at 2.62 Å, 4 Mn at 3.21 Å and 2 Zr at 3.79 Å [ZrS₆ octahedron]", "S1": "2 Mn at 2.39 Å, 2 Zr at 2.62 Å and 2 Tl at 3.22 Å", "S2": "1 Mn at 2.33 Å, 2 Zr at 2.62 Å and 3 Tl (1 at 3.36 and 2 at 3.42 Å)"}, "shortest_distances_of_other_pairs_Å": {"Mn–Mn": 3.79}, "lowest_mixture_of_other_formulas": [{"formula": "TlZrS2", "space_group": "P-3m1", "share_of_atoms": 0.667, "formation_energy_eV_per_atom": -1.386, "structure_is_from": "Alexandria"}, {"formula": "MnS", "space_group": "F-43m", "share_of_atoms": 0.333, "formation_energy_eV_per_atom": -1.12, "structure_is_from": "the Materials Project"}], "energy_above_that_mixture_meV_per_atom": 47}, "notes_on_the_results": {"notes": ["Through its 8 S, Tl shares faces with 2 Tl, edges with 4 Tl, 3 Mn and 6 Zr, and corners with 4 Mn and 4 Zr. Through its 4 S, Mn shares edges with 3 Tl and 4 Zr, and corners with 4 Tl and 2 Mn (Mn–S–Mn 105°). Through its 6 S, Zr shares edges with 6 Tl, 4 Mn and 2 Zr, and corners with 4 Tl and 2 Zr (Zr–S–Zr 145°).", "The formation energy is relative to hcp Tl, antiferromagnetic δ-Mn (lower in r²SCAN than its usual form), ω-Zr (lower in r²SCAN than its usual form) and orthorhombic S₈.", "The MnS in the mixture lies 45 meV per atom below its usual form, which is in space group Fm-3m (COD 9008675).", "The magnetic order is undecided, since the lowest states are too close to rank with confidence.", "It has no gap, as the valence and conduction bands overlap, by at least 0.67 eV.", "With spin–orbit coupling it has no gap, as the valence and conduction bands overlap by at least 0.67 eV. Without it there is none, as they overlap by at least 0.67 eV. The two overlaps come from different k-points, so a change in them needn't all be the coupling's."]}, "run_times": {"relaxation_and_ground_state": ["The learned potential PET-OMat, first guess at the structure, which DFT may not use (12 atoms): 8 s on 4 vCPUs (AMD EPYC).", "Our DFT code, r²SCAN single point, 4 runs (12 atoms, spin-polarised): from 7 s (48 k-points) to 30 s (120 k-points, light settings) on 4 vCPUs (AMD EPYC), summing to 71 s.", "Our DFT code, r²SCAN single point, 10 runs (spin-polarised, light settings): from 12 s (24 atoms, 72 k-points) to 45 s (24 atoms, 90 k-points) on 16 vCPUs (Intel Xeon), summing to 3.9 min.", "Our DFT code, r²SCAN relaxation, 3 runs (spin-polarised): from 15 s (12 atoms, 144 k-points, 6 steps) to 71 s (24 atoms, 216 k-points, 4 steps) on 16 vCPUs (Intel Xeon), summing to 1.8 min.", "Our DFT code, r²SCAN single point with band energies, 3 runs (24 atoms, 216 k-points, spin-polarised): from 40 s (bands at 14 k-points) to 2.7 min (bands at 114 k-points) on 16 vCPUs (Intel Xeon), summing to 4.2 min.", "Our DFT code, r²SCAN single point with density of states (24 atoms, 32 k-points, 256-point k-mesh for the density of states, spin-polarised): 36 s on 16 vCPUs (Intel Xeon).", "Our DFT code, r²SCAN+SOC single point with density of states (24 atoms, 32 k-points, 256-point k-mesh for the density of states): 67 s on 16 vCPUs (AMD EPYC).", "Our DFT code, r²SCAN+SOC single point with band energies (24 atoms, 32 k-points, bands at 16 k-points): 31 s on 16 vCPUs (AMD EPYC).", "Together these used 3.3 vCPU-hours."]}}